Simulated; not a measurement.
{"formula": "MnC6N2H4Br2", "space_group": "P2_1", "property": "band gap and magnetic moments under pressure", "method": {"name": "r²SCAN+rVV10, from cells of slightly less and more volume with the shape and atoms relaxed, at 0 K", "program": "dft", "known_error": "In our tests of r²SCAN on nine mostly stiff crystals without moments, the gap's dE/d ln V was on average 1.0 eV from the measured one and its dE/dP 7 meV per GPa, though a soft crystal's error per GPa can be many times that, and those tests say nothing of a magnet's slopes."}, "notes": ["Its molecules, chains or layers are only weakly bound to one another, so the modulus, and any slope per GPa, is rough.", "The remaining notes are on the crystal's structure and ground state.", "Without a U, the gap in r²SCAN+rVV10 of a compound with moments on an open d shell can be several times too narrow.", "r²SCAN+rVV10 can choose the wrong magnetic order, or give one to a crystal that really has none."], "caution": "Some of these results are doubtful; see the notes after them.", "structure": {"cell": {"a": 3.795, "b": 16.433, "c": 7.052, "beta": 96.02}, "sites": [["Mn", "2a", 0.0302, 0, 0.117], ["C", "2a", 0.012, 0.2368, 0.7314], ["C", "2a", 0.0002, 0.6656, 0.1563], ["C", "2a", 0.0488, 0.812, 0.1858], ["C", "2a", 0.0345, 0.3788, 0.5361], ["C", "2a", 0.0908, 0.2337, 0.5418], ["C", "2a", 0.0995, 0.3064, 0.4441], ["N", "2a", -0.035, 0.3817, 0.7187], ["N", "2a", 0.0077, 0.6091, 0.0598], ["H", "2a", 0.1096, 0.8164, 0.0393], ["H", "2a", 0.0422, 0.4366, 0.4628], ["H", "2a", 0.1435, 0.176, 0.4759], ["H", "2a", 0.1607, 0.3084, 0.2978], ["Br", "2a", 0.4326, 0.563, 0.6608], ["Br", "2a", 0.4851, 0.9389, 0.8885]], "relaxed_in": "r²SCAN+rVV10", "starting_structure": "a measured one from the Crystallography Open Database"}, "values": {"gap_slope_with_pressure_meV_per_GPa": 38.6, "gap_slope_with_log_volume_eV": -0.44, "least_direct_gap_slope_with_log_volume_eV": -0.57, "log_moment_slope_with_log_volume": 0.03, "hydrostatic_bulk_modulus_GPa": 11.5}, "ground_state": {"method": "r²SCAN+rVV10", "program": "dft", "energy_above_hull_meV_per_atom": 248, "band_gap_eV": 1.6, "magnetic_order": "antiferromagnetic"}, "notes_on_the_results": {"notes": ["With 2% less and more volume (steps of 0.02 in ln V), and the shape and atoms relaxed, in the same magnetic order, the pressure changes by +0.24 and −0.22 GPa, which is a bulk modulus of 11.5 GPa. Each 1% of volume changes a by 0.21%, b by −0.06% and c by 0.82%, and the angles too.", "The r²SCAN+rVV10 gap changes by +6 meV when squeezed and by −11 meV when stretched, so dE/d ln V is −0.44 eV and dE/dP is 38.6 meV per GPa. The two sides differ, so that slope is rough.", "The least direct gap changes by +10 meV when squeezed and by −13 meV when stretched, so its dE/d ln V is −0.57 eV and its dE/dP is 49.4 meV per GPa.", "The integral of the spin density's size, which is 0.33 μB per atom, changes by −0.05% when squeezed and by +0.05% when stretched, so d ln m/d ln V is 0.03.", "A slope of under 1 eV in the volume is within the method's error, so even its sign is unsure."]}, "run_times": {"this_property": ["r²SCAN+rVV10 relaxation in a fixed cell, 11 runs (60 atoms, 60 k-points, spin-polarised): from 4.0 min (3 steps) to 10 min (8 steps) on 16 vCPUs (AMD EPYC), summing to 80 min.", "r²SCAN+rVV10 single point with band energies, 3 runs (60 atoms, 60 k-points, spin-polarised): from 2.5 min (bands at 37 k-points) to 2.7 min (bands at 29 k-points) on 16 vCPUs (AMD EPYC), summing to 7.6 min.", "Together these used 23 vCPU-hours."]}}